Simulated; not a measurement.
{"formula": "BiMnS2Cl", "space_group": "Pnma", "property": "surface energy and band edges", "of": {"face": "(0 0 1)", "termination": "Mn, with S at 0.78 Å beneath it as cut"}, "method": {"name": "r²SCAN on a slab, with HSE06 for the band edges that are marked so", "program": "dft", "known_error": "Magnets with a gap are untested, and on ten faces of other crystals ionisation energies were on average 0.8 eV too low in r²SCAN and 0.4 eV off in HSE06, and up to 1.7 and 1.1 too low."}, "notes": ["The slab was started in the crystal's magnetic order, and no other was tried at the face.", "The band edges are the crystal's own, and leave out the face's states in the gap.", "The moments are sizes, for each element's outermost atoms, however deep those lie. Each is within a sphere whose radius is about 0.4 of its atom's shortest bond, so a change in that bond at the face changes the value by that alone.", "The cut breaks 16.4 Mn–S (2.53 to 2.67 Å) bonds per nm², for the two new faces together.", "The slab's atoms weren't shaken in DFT, so any distortion that orders the orbitals at the face may have been missed. In our tests with a U on six faces whose ions have a choice of orbitals, shaking lowered two surface energies, by 12 and 23%.", "The slab is bare and stoichiometric. A learned potential (PET-OMat) chose its cut and starting positions, from which r²SCAN relaxed it, with its middle held. A reconstruction may have been missed.", "The remaining notes are on the crystal's structure and ground state.", "Without spin–orbit coupling, the gap in r²SCAN of a compound of Pb, Bi or Po can be far wider than the real one, as it is in PbTe and Bi₂Te₃.", "With spin–orbit coupling a gap in r²SCAN is usually too narrow, so it needn't be nearer the real one than the gap without.", "r²SCAN can choose the wrong magnetic order, or give one to a crystal that really has none."], "caution": "Some of these results are doubtful; see the notes after them.", "values": {"surface_energy_J_per_m2": 0.52, "ionisation_energy_eV": 6.27, "electron_affinity_eV": 4.26, "ionisation_energy_hse06_eV": 6.9, "electron_affinity_hse06_eV": 4.18, "gap_at_face_eV": 1.84, "filled_surface_states_above_valence_top_eV": 0.17, "tensile_surface_stress_averaged_over_directions_N_per_m": -1.7, "outer_atoms_move_out_from_slab_middle_A": {"Mn": -1.68}, "moment_within_spheres_of_topmost_atoms_μB": {"Mn": 4.14}, "their_moment_within_spheres_in_the_crystal_μB": {"Mn": 4.34}}, "structure": {"cell": {"a": 9.417, "b": 3.889, "c": 12.356}, "sites": [["Bi", "4c", 0.1997, 0.25, 0.0316], ["Mn", "4c", 0.4988, 0.25, 0.7589], ["S", "4c", 0.252, 0.25, 0.6782], ["S", "4c", 0.447, 0.25, 0.3835], ["Cl", "4c", 0.0612, 0.25, 0.3858]], "relaxed_in": "r²SCAN", "starting_structure": "a measured one from the Crystallography Open Database", "slab": {"atoms": 80, "thickness_A": 24.7, "surface_cell": {"a": 7.78, "b": 9.42, "gamma": 90.0}}}, "ground_state": {"method": "r²SCAN", "program": "dft", "energy_above_hull_meV_per_atom": 0, "magnetic_order": "antiferromagnetic"}, "notes_on_the_results": {"notes": ["Relaxing forms new Mn–Cl bonds of 2.48 Å.", "It moves Mn atoms by up to 1.7 Å, so the values are of a face that has rearranged, and may no longer end as it was cut.", "The surface stress isn't converged with thickness: a thinner slab gives -2.0 N/m.", "The values leave out spin–orbit coupling, which takes the crystal's gap from 2.01 to 1.33 eV, and can move both band edges.", "Another cut of this face gives 0.44 J/m².", "The remaining notes are on the crystal's structure and ground state.", "The ground state's band edges weren't searched for again with spin–orbit coupling, so its gap with that may be too wide."]}, "run_times": {"this_property": ["The learned potential PET-OMat, first guess at the structure, which DFT may not use (40 atoms): 14 s on 4 vCPUs (AMD EPYC).", "The learned potential PET-OMat, screening and relaxations of candidate slabs, 4 runs: from 58 s (at most 96 atoms, 1 face) to 10 min (at most 200 atoms, 7 faces) on 16 vCPUs, summing to 18 min.", "r²SCAN relaxation in a fixed cell, 8 runs (spin-polarised, cell with vacuum): from 18 s (40 atoms, 6 k-points, 7 steps) to 6.0 min (120 atoms, 6 k-points, 7 steps) on 16 vCPUs, summing to 17 min.", "r²SCAN single point, 14 runs (spin-polarised): from 10 s (40 atoms, 18 k-points) to 3.2 min (120 atoms, 6 k-points, cell with vacuum) on 16 vCPUs, summing to 13 min.", "r²SCAN single point, 2 runs (40 atoms, spin-polarised): 37 s (18 k-points) and 46 s (24 k-points) on 4 vCPUs.", "r²SCAN single point with band energies, 5 runs (spin-polarised): from 12 s (40 atoms, 12 k-points, bands at 1 k-point) to 14 min (120 atoms, 6 k-points, bands at 14 k-points, cell with vacuum) on 16 vCPUs, summing to 30 min.", "HSE06 single point with band energies (40 atoms, 12 k-points, bands at 3 k-points, spin-polarised): 1.7 min on 32 vCPUs (Intel Xeon).", "HSE06 single point, 4 runs (spin-polarised, cell with vacuum): from 3.2 min (40 atoms, 4 k-points) to 7.6 min (40 atoms, 6 k-points) on 16 vCPUs (Intel Xeon), summing to 21 min.", "Together these used 28 vCPU-hours.", "These runs were for 4 cuts of its faces together."]}}